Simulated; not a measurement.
{"material": "amorphous Ca₅₄Ti₂₁Zr₁₈Ni₇", "nominal_atomic_percent": {"Ca": 54.0, "Ni": 7.0, "Ti": 21.0, "Zr": 18.0}, "how_its_cells_were_made": "The learned potential PET-MAD-S 1.6 cooled 6 melts of about 100 atoms (starting temperature 1800 to 2200 K) at 20 to 24 K/ps, with its pressure corrected to DFT's, to 45% of their starting temperature, and then to 300 K in a few ps. VASP, in r²SCAN at one k-point, without spin, then relaxed each glass's atoms and volume at 0 K. So fast a quench leaves more disorder than a real glass has, and the composition may really crystallise or unmix.", "caution": "Some of these results are doubtful; see the notes after them.", "cell": "Number 6 of 6. One cell's values scatter about the glass's.", "atoms_in_the_cell": {"Ca": 54, "Ni": 7, "Ti": 21, "Zr": 18}, "structure": {"method": "A learned potential's quench, relaxed in r²SCAN by VASP.", "cubic_cell_side_angstrom": 14.68, "positions_angstrom": {"Ca": [[12.84, 6.48, 4.29], [2.64, 0.55, 10.98], [14.28, 10.27, 1.85], [1.86, 12.88, 3.49], [13.79, 2.72, 2.16], [1.72, 11.1, 13.58], [9.85, 5.77, 7.72], [11.96, 7.73, 10.64], [10.13, 2.41, 10.0], [7.25, 1.13, 1.8], [6.34, 2.25, 10.27], [5.26, 2.53, 5.22], [10.33, 3.37, 2.12], [5.55, 13.58, 4.2], [11.83, 9.16, 7.26], [1.43, 13.15, 7.53], [5.91, 13.54, 11.58], [4.72, 7.2, 4.6], [4.71, 2.09, 13.71], [14.22, 13.2, 11.15], [0.24, 3.48, 11.43], [2.9, 1.64, 2.55], [13.55, 1.27, 8.75], [8.81, 8.97, 9.74], [5.0, 14.5, 7.76], [12.28, 1.32, 13.34], [3.78, 7.71, 13.96], [8.69, 0.06, 13.19], [5.2, 8.34, 10.32], [3.8, 10.15, 2.21], [8.18, 3.61, 13.79], [2.58, 2.96, 8.15], [7.17, 8.62, 6.76], [0.91, 0.19, 14.49], [11.55, 3.21, 5.76], [3.43, 11.42, 10.22], [5.19, 4.74, 1.84], [7.88, 5.71, 10.98], [0.2, 1.04, 5.32], [1.92, 7.12, 2.33], [0.15, 9.95, 9.27], [11.43, 4.88, 12.62], [2.6, 7.05, 8.01], [1.64, 4.61, 4.9], [0.67, 9.26, 5.42], [0.76, 7.32, 11.89], [5.93, 5.08, 7.83], [1.82, 4.25, 14.6], [4.4, 13.31, 0.38], [3.88, 4.9, 11.31], [8.07, 4.8, 4.61], [13.87, 5.42, 8.13], [13.52, 6.55, 0.48], [4.12, 10.73, 6.38]], "Ni": [[10.09, 6.14, 3.0], [6.88, 11.57, 6.08], [9.23, 7.18, 12.9], [6.67, 10.76, 11.05], [5.3, 7.66, 1.73], [10.92, 12.37, 5.65], [8.03, 5.09, 1.57]], "Ti": [[10.24, 10.13, 12.51], [11.72, 11.25, 10.32], [9.35, 10.42, 2.55], [8.06, 13.64, 6.36], [6.45, 9.53, 0.68], [11.07, 8.23, 1.97], [7.99, 11.33, 13.63], [8.91, 12.01, 10.91], [8.38, 14.25, 9.04], [9.8, 6.24, 0.58], [9.87, 12.44, 0.54], [9.02, 9.06, 0.29], [7.54, 8.99, 12.66], [9.15, 10.8, 5.49], [12.84, 12.8, 0.22], [13.65, 14.11, 2.57], [11.44, 10.41, 0.38], [11.72, 12.27, 2.58], [7.28, 12.2, 1.31], [11.23, 8.04, 13.71], [11.0, 13.74, 9.82]], "Zr": [[13.15, 10.19, 12.85], [6.69, 11.81, 8.66], [11.3, 12.74, 12.61], [12.61, 12.54, 7.75], [10.56, 0.14, 7.14], [6.81, 10.53, 3.71], [8.78, 1.35, 4.77], [7.97, 1.76, 7.34], [7.75, 7.55, 2.58], [10.96, 0.11, 1.55], [11.6, 0.01, 4.41], [6.98, 6.73, 14.38], [11.82, 10.05, 4.2], [9.67, 11.8, 8.2], [8.97, 13.04, 3.58], [13.52, 12.37, 5.01], [5.22, 10.64, 13.07], [9.89, 8.08, 4.67]]}}, "density": {"method": "The volume that VASP's r²SCAN gave after the learned potential's quench.", "known_error": "Against 31 measured amorphous metals it was 3% high on average, and its root-mean-square error in a change was 9%.", "g_per_cm3": 2.74}, "resistivity": {"method": "Calculated by the Kubo–Greenwood formula, in r²SCAN without spin, by our plane-wave PAW DFT code, at 500 eV on a shifted 3×3×3 mesh. The formula's delta function is broadened to a half-width of 0.1 eV at 1/e of its height. The conductivity is averaged over the axes. The structure is VASP's relaxed one, with no thermal motion, so the temperature enters only by the Fermi function. Spin–orbit coupling, localisation beyond the cell, and a real sample's impurities, voids and surfaces are left out.", "known_error": "It narrowly missed our bar on 93 measured amorphous metals with under 40% of Mn, Fe and Co. It was about 10% low on average, and the root-mean-square error of the logarithm was 26% (32% among films), against 53% for one constant. By a split made afterwards, the 71 that are based on transition metals give 21% against 28%, with 83% of clearly different pairs in the right order, where our bar is 85%. All ten that measure over 300 µΩ cm came out at 0.4 to 0.7 of that. Only one of the 93 held nitrogen, and none was a boride or phosphide of an early transition metal.", "at_300_k_microohm_cm": 161.0, "at_other_broadenings_microohm_cm": {"0.05 eV": 160.0, "0.2 eV": 162.0, "0.4 eV": 178.0}, "notes_on_the_results": {"cautions": ["Among the checked alloys that were calculated at 100 to 200 µΩ cm, one constant did as well as this method (22%), so a small difference from another such alloy may not be real."]}}, "density_of_states": {"method": "Our sums over the same levels, in r²SCAN without spin, by our plane-wave PAW DFT code, each broadened by exp(−x²/s²) with s = 0.15 eV, and counting both spins.", "known_error": "It wasn't checked against measurements. A measured Sommerfeld coefficient is larger than the bare one, by the electrons' coupling to vibrations and spins.", "at_the_fermi_level_per_ev_and_atom": 1.2}, "notes_on_the_results": {"caution": ["Some or all of this alloy's cells have partly unmixed, into domains about as wide as a cell. So the values can depend on the cell's size, and needn't be a uniform glass's."]}, "run_times": ["r²SCAN ground state and Kubo–Greenwood sums in our DFT code (100 atoms): 718 s on 16 vCPUs (AMD EPYC)."]}